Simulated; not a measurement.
{"formula": "RaYbAgSe3", "space_group": "Cmcm", "property": "orbital make-up of the electronic states", "method": {"name": "r²SCAN+rVV10, with Löwdin's projections of the states", "program": "our DFT code", "known_error": "In our tests on 61 crystals, our DFT code and VASP agreed within 0.05 eV on a centre and 1 point on a share nine times in ten, but another choice of orbitals often changes a share by 10 to 60% of itself, and typically moves a centre by 0.1 eV, or by 0.3 for an early metal's d and 0.7 for a metal's p."}, "notes": ["Our DFT code projects the states on free atoms' orbitals, made orthogonal by Löwdin's method, and our own script averages over energy, so counts and shares are approximate.", "A shell's centre is the mean energy of the middle 80% of its filled states, over all its element's atoms, and its marks are the means around their 10% and 90% points. Its count includes its share of the bonds, so a formally empty shell has one too.", "Energies are from the Fermi level, and states are counted down to −12 eV, or −17 for Yb 5d and Se 4p. A shell may have gaps between its marks, so its centre is a mean and needn't be a level. Weight in a distant band can pull a mark far out, and the centre too.", "Densities of states are of both spins, and are converged to about 5%, except beside narrow peaks and in dips. Those at the Fermi level are averaged over about 0.1 eV, so beside a steep edge they take in its tail.", "The rest of the states lies in shells that aren't named, such as most elements' outer s, or in no orbital, as between the atoms. Most metals' empty p shells aren't projected on, so their neighbours' counts and shares take in part of that weight.", "The empty d shell of Ra is projected on for the shares, and not for the counts.", "The d shells of Ra and Yb are wide enough to take in part of the neighbours' states, so their weight in the filled states and at the Fermi level can be too high.", "These states are calculated without spin–orbit coupling, which would split Se 4p and Yb 4f.", "The remaining notes are on the crystal's structure and ground state.", "One compound that might be among its lowest competing phases, RaYb₂Se₄ (structure by analogy, space group Pnma, with 28 atoms in its primitive cell), went uncalculated, so the energy above the hull may be too low.", "Nearly all the compounds of Ra from which the hull is built are copies of like elements' compounds, so a missing competing phase is likelier than usual.", "r²SCAN binds trivalent Yb too weakly, by about 0.6 eV for each Yb atom beyond its usual error, and divalent YbCl₂ by 0.4, in our tests against measurement. It also puts Yb's filled 4f levels too high, which narrows the gap of a compound of divalent Yb or closes it.", "r²SCAN+rVV10 can give a metal moments that are too large, or that the real one lacks, and can choose the wrong order."], "caution": "The crystal's structure or ground state is in some doubt; see the notes after the results.", "structure": {"cell": {"a": 4.265, "b": 14.44, "c": 10.643}, "sites": [["Ag", "4c", 0, 0.4671, 0.25], ["Ra", "4c", 0, 0.7498, 0.25], ["Yb", "4a", 0, 0, 0], ["Se", "4c", 0, 0.0726, 0.25], ["Se", "8f", 0, 0.3661, 0.0473]], "relaxed_in": "r²SCAN+rVV10", "starting_structure": "a guess, made by putting other elements into another crystal's structure, with its cell estimated from like compounds, by learned potentials and a fit to DFT's volumes"}, "values": {"filled_shells": {"Ag 4d": {"electrons_per_atom": 9.8, "centre_eV": -3.87, "lower_mark_eV": -4.6, "upper_mark_eV": -1.6}, "Yb 5d": {"electrons_per_atom": 2.0, "centre_eV": null, "lower_mark_eV": null, "upper_mark_eV": -1.0}, "Yb 4f": {"electrons_per_atom": 13.4, "centre_eV": -1.34, "lower_mark_eV": -1.9, "upper_mark_eV": -0.7}, "Se 4p": {"electrons_per_atom": 4.9, "centre_eV": -2.0, "lower_mark_eV": -4.2, "upper_mark_eV": -0.5}}, "states_at_the_fermi_level_per_eV_per_atom": 0.46, "mean_states_per_eV_per_atom_in_ranges_from_the_fermi_level": {"−1.5 to 0 eV": 1.75, "−0.3 to 0 eV": 0.5, "0 to 0.3 eV": 0.54, "0 to 1.5 eV": 0.11}, "shares_at_the_fermi_level_percent": {"Yb 4f": 64, "Se 4p": 28, "Ag 4d": 4, "Yb 5d": 1, "Ra 6d": 1, "the rest": 1}, "states_at_the_fermi_level_per_eV_per_atom_of_its_element": {"Ag 4d": 0.11, "Ra 6d": 0.031, "Yb 5d": 0.036, "Yb 4f": 1.76, "Se 4p": 0.26}}, "ground_state": {"method": "r²SCAN+rVV10", "program": "our DFT code", "energy_above_hull_meV_per_atom": 0, "magnetic_order": "antiferromagnetic"}, "notes_on_the_results": {"notes": ["Part of Yb 5d lies far down, among the s bands, which pull its lower mark down to −12.5 eV, and can pull its centre too, which comes out at −4.38 eV, so neither is given as a value.", "Within 1.5 eV of the Fermi level the density of states, per eV and atom and averaged over about 0.1 eV, is highest (5.01) at the lower end of that range. Within 1.5 eV of the Fermi level it is lowest (0.000) at +1.30 eV.", "The remaining notes are on the crystal's structure and ground state.", "In its magnetic order, a distortion shifts atoms by up to 0.04 Å, which is averaged out in the structure that is given.", "With an open 4f shell on Yb, the crystal may really have a gap: in our tests r²SCAN left none in NaYbS₂, to which HSE06 gave 2.2 eV.", "Spin–orbit coupling takes the ground state's density of states at the Fermi level from 0.46 to 0.56 per eV per atom."]}, "run_times": {"this_property": ["Our DFT code, r²SCAN+rVV10 single point with density of states, 2 runs (24 atoms, 100 k-points, 504-point k-mesh for the density of states, spin-polarised): 8.0 to 30 min each on 16 vCPUs.", "Of these, the runs added for the analysis of the shells (methods run: r²SCAN+rVV10) used 2.1 vCPU-hours.", "Of these, the runs added for the analysis of the Fermi level (methods run: r²SCAN+rVV10) used 8.0 vCPU-hours.", "A calculation may also rest on runs that weren't added for it."]}}